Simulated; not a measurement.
{"formula": "P5N5Br10", "space_group": "P-1", "property": "spin–orbit splittings at the band edges", "method": {"name": "r²SCAN with spin–orbit coupling", "program": "dft", "known_error": "In our tests on 11 semiconductors with no atom heavier than tellurium, r²SCAN's split-off energies were typically 5% under the measured ones (in Carrier and Wei, arXiv:cond-mat/0403409), while its gaps are usually too narrow, and its spin splittings have had only one test against measurement (Sakano et al., arXiv:1205.3005)."}, "notes": ["The bands, and so the gap, were made self-consistent with spin–orbit coupling, with no atom moved.", "The crystal has an inversion, which with time reversal keeps every level twofold, so no band's spins are split.", "Coordinates of k are in the reciprocal axes of the conventional cell.", "The remaining notes are on the crystal's structure and ground state.", "In a crystal of molecules, the gap in r²SCAN+rVV10 was typically 35 to 45% narrower than by G₀W₀ in our tests."], "structure": {"cell": {"a": 9.321, "b": 10.341, "c": 11.844, "alpha": 101.3, "beta": 112.89, "gamma": 93.16}, "sites": [["P", "2i", 0.1139, 0.3143, 0.406], ["P", "2i", 0.1459, 0.4785, 0.2457], ["P", "2i", 0.1914, 0.0411, 0.3362], ["P", "2i", 0.3075, 0.0069, 0.1405], ["P", "2i", 0.3327, 0.2945, 0.1684], ["N", "2i", 0.1487, 0.4494, 0.372], ["N", "2i", 0.1622, 0.1892, 0.3379], ["N", "2i", 0.1879, 0.3706, 0.154], ["N", "2i", 0.2853, 0.1429, 0.1002], ["N", "2i", 0.2983, 0.9896, 0.2667], ["Br", "2i", 0.0349, 0.0922, 0.7455], ["Br", "2i", 0.0867, 0.4809, 0.8712], ["Br", "2i", 0.1355, 0.723, 0.6312], ["Br", "2i", 0.1386, 0.8555, 0.9822], ["Br", "2i", 0.2331, 0.3534, 0.6112], ["Br", "2i", 0.297, 0.6696, 0.2993], ["Br", "2i", 0.3053, 0.009, 0.5252], ["Br", "2i", 0.4696, 0.3836, 0.0796], ["Br", "2i", 0.462, 0.0473, 0.8449], ["Br", "2i", 0.4939, 0.6678, 0.6334]], "relaxed_in": "r²SCAN+rVV10", "starting_structure": "a measured one from the Crystallography Open Database"}, "values": {"r²SCAN_gap_without_the_coupling_eV": 3.73, "r²SCAN_gap_with_the_coupling_eV": 3.71, "valence_top_at": "zone-boundary point k = (0, 0.5, 0)", "conduction_bottom_at": "Γ", "valence_spin_splitting_meV": 0, "valence_spin_splitting_coefficient_α_eV_Å": 0, "conduction_spin_splitting_meV": 0, "conduction_spin_splitting_coefficient_α_eV_Å": 0}, "ground_state": {"method": "r²SCAN+rVV10", "program": "dft", "energy_above_hull_meV_per_atom": 0, "magnetic_order": "none"}, "notes_on_the_results": {"notes": ["Without the coupling, neither edge is a threefold level that lies clear of the other bands, so no split-off energy is given."]}, "run_times": {"this_property": ["r²SCAN single point, 2 runs (40 atoms): 22 s (12 k-points) and 71 s (48 k-points) on 16 vCPUs (Intel Xeon).", "r²SCAN single point with band energies, 3 runs (40 atoms, 12 k-points): from 10 s (bands at 15 k-points) to 27 s (bands at 23 k-points) on 16 vCPUs, summing to 51 s.", "r²SCAN+SOC single point with band energies (40 atoms, 12 k-points, with a search for the band edges over many further k-points): 26 s on 16 vCPUs (AMD EPYC).", "Together these used 45 vCPU-minutes."]}}